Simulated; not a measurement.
{"material": "amorphous SiO₂/largely crystalline HfO₂ with an oxide layer of 50% Al and 50% Ce, at 10.9×10¹⁴ cations/cm²", "family": "thinner and thicker dipole layers between amorphous silica and largely crystalline hafnia", "design": {"dopant": "Al", "codopant": "Ce", "share": 50, "cations": 12}, "added_cations_1e14_per_cm2": {"Al": 5.44, "Ce": 5.44}, "method": "Learned potentials made this structure. NEP89 quenched the two films, and PET-MAD relaxed them, and then, with every mass set to 25 u, melted the middle of the stack at 5000 K, held it at 3200 K for 4.5 ps, cooled it to 1400 K in 9 ps and then to 100 K, and relaxed it. r²SCAN at 500 eV (PAW, Γ point, dipole correction) then relaxed it for up to 12 steps, towards 0.12 eV/Å. Atoms tagged 0 stayed where the potentials put them, and those tagged 2 moved as one body. The undoped stacks' and crystalline oxides' values were calculated beforehand in the DFT code, with the same PAW files. A threshold shift is the vacuum step of a blank, which is the same stack with a layer of HfO₂, less this stack's. The blank's layer has as many cations as this one. What HSE06 adds to the blank is taken from a blank with eight. No cell was tested for whether bonds still join the silica to the hafnia.", "check_against_measurements": "At this dose the method failed its check. With La, Al and Y, mean shifts from the blank were 0.37 V off, where predicting no shift gives 0.29, though the three came out in the measured order. From the stack with no layer, which wasn't the check's zero, they were 0.20 V off. The measured values were interpolated or scaled from other doses, and the other elements and quantities are unchecked at this one. Measured with Al alone, in other stacks: +40 mV for each 10¹⁴/cm² (Suarez-Segovia et al., IEEE Electron Device Letters), and +0.12 V for 0.56 nm of its oxide (Zheng et al., IEEE Transactions on Electron Devices, 2022). No measured shift was compared for Ce.", "limits": "There is no silicon channel, gate metal or fixed charge, and the layer was put at the interface by hand. The potentials have no explicit long-range electrostatics. PET-MAD's energies favour large dipoles more than r²SCAN's do, so it probably exaggerates differences between layers. The slab's free faces can set its gap. The melt's height is fixed by an assumed volume for each oxide, which the added thickness mostly repeats.", "note": "This is one small glass. Its step scatters from glass to glass by 0.6 to 1.2 V, depending on the layer, so only the mean of many is a prediction. A state's shares are as the DFT code divides it among the atoms, and another division would give other shares.", "zero_of_the_shifts": "The blank only adds HfO₂ to HfO₂, which should shift nothing, yet its vacuum step lies 0.41 ± 0.05 V from that of the stack with no layer, for an unknown cause. So the zero of these shifts is unsure by about that much, and those from the blank were mostly more negative than the measured ones.", "threshold_shift_of_all_cells_V": {"mean": -0.475, "standard_error": 0.065, "cells": 122, "mean_from_the_stack_with_no_layer": -0.058}, "r2SCAN": {"vacuum_step_hafnia_less_silica_eV": -0.468, "slab_gap_eV": 1.467, "highest_filled_state_shares": {"O": 0.95, "Si": 0.0, "Hf": 0.04, "Ce": 0.0, "Al": 0.0}, "lowest_empty_state_shares": {"O": 0.04, "Si": 0.0, "Hf": 0.0, "Ce": 0.96, "Al": 0.0}, "threshold_shift_V": -0.276, "largest_force_left_eV_per_angstrom": 0.253, "dopants": {"Al": {"effective_coordination_number": 4.12, "oxygen_bond_angstrom": 1.785, "share_of_its_oxygens_on_Si": 0.19, "share_of_its_oxygens_on_Hf": 0.57}, "Ce": {"effective_coordination_number": 5.04, "oxygen_bond_angstrom": 2.238, "share_of_its_oxygens_on_Si": 0.32, "share_of_its_oxygens_on_Hf": 0.36}}, "Si_O_Si_bridges": 42, "oxygens_on_one_Si": 12, "O_O_bonds": 0}, "structure_from_the_learned_potentials": {"cell_angstrom": [10.5, 10.5, 30.0], "elements": "O O O Si O Si O Si O O O Si Si O Si O Si O O Si O O O Si Si O O O Si Si O Si O Si O Si O Si O Si O O Si O Si O O O O Si O O O O O O O O O O Si O Si O Si O O O O O Si O Hf Hf O Hf O O O O O O Hf O Hf Hf O Hf O Hf O O O O O Hf Hf Hf O O Hf O Hf O O O O Hf Hf O O O Hf O O O Hf O O Hf O O O Hf O O O O O O Hf O Hf O O O Hf O O Hf O O Hf O O O O O O O O O O O O O O Ce O O Al O Al O Al Ce O Al O Al Ce Ce Ce O Al O Ce", "tags": "111010011010001111101001000000111001010101100100101101010011110010001110222112122122121111221112111212121121212122121122212221212111212212121221111111111111111111111111111111111", "positions_angstrom": [[2.769, 5.683, 9.902], [3.706, 0.075, 14.456], [4.48, 0.906, 9.792], [3.048, 6.274, 8.41], [5.9, 6.028, 9.896], [3.704, 4.766, 5.945], [3.866, 1.414, 7.455], [5.164, 10.192, 13.858], [0.997, 0.131, 12.943], [5.513, 8.206, 5.33], [9.215, 5.995, 12.344], [8.765, 9.824, 6.263], [5.03, 0.634, 8.272], [2.208, 0.648, 5.506], [1.442, 0.835, 11.546], [6.08, 1.017, 13.598], [5.628, 7.311, 8.938], [7.45, 9.81, 11.186], [8.357, 1.515, 9.837], [8.962, 6.721, 6.454], [4.365, 5.832, 12.065], [8.94, 5.704, 7.734], [10.147, 10.12, 5.418], [3.253, 4.9, 11.26], [7.987, 1.631, 8.249], [7.657, 6.452, 5.483], [0.04, 3.918, 8.891], [5.44, 9.821, 7.381], [5.764, 9.775, 5.774], [8.961, 4.293, 8.53], [5.057, 9.505, 12.353], [6.194, 8.876, 11.401], [0.322, 1.433, 8.515], [3.611, 1.467, 5.855], [2.461, 5.691, 5.342], [5.882, 5.98, 11.517], [8.666, 0.412, 7.453], [5.649, 3.273, 16.185], [1.766, 6.825, 7.589], [0.543, 10.386, 8.958], [6.324, 6.992, 7.528], [8.367, 4.6, 10.008], [3.578, 2.127, 10.425], [6.371, 1.542, 8.322], [6.106, 6.777, 5.922], [6.858, 2.16, 16.096], [8.414, 3.063, 7.6], [5.112, 5.533, 5.519], [1.591, 10.344, 10.223], [1.471, 6.856, 5.98], [5.873, 8.624, 9.825], [9.703, 9.829, 9.742], [4.819, 0.511, 5.178], [4.182, 3.563, 10.909], [8.879, 8.308, 6.859], [6.85, 4.805, 12.06], [3.632, 4.993, 7.565], [3.628, 3.132, 5.532], [1.978, 4.672, 12.209], [2.934, 1.439, 11.755], [8.705, 0.2, 10.748], [6.486, 7.394, 12.07], [1.202, 9.896, 5.925], [1.726, 8.403, 5.445], [8.44, 4.752, 11.629], [1.096, 9.805, 7.529], [4.09, 7.516, 8.608], [7.354, 10.024, 5.446], [9.064, 3.475, 12.39], [2.436, 2.683, 9.381], [0.823, 2.634, 9.464], [10.402, 6.494, 5.712], [4.218, 9.404, 24.388], [9.475, 9.399, 24.4], [5.364, 0.65, 24.822], [3.353, 9.357, 20.741], [1.662, 5.92, 19.341], [0.438, 2.398, 23.003], [9.05, 3.584, 15.061], [5.69, 5.902, 23.003], [5.361, 4.153, 24.817], [8.938, 0.793, 14.847], [4.214, 5.9, 24.387], [8.22, 2.399, 22.817], [0.711, 0.543, 19.561], [1.556, 0.65, 23.285], [7.036, 5.867, 19.255], [0.649, 7.771, 19.406], [6.108, 4.403, 17.314], [8.502, 6.023, 20.707], [0.441, 9.4, 23.005], [8.216, 5.902, 22.816], [1.843, 0.717, 21.173], [1.885, 4.03, 21.08], [4.416, 4.291, 20.578], [1.55, 7.649, 23.281], [6.094, 3.948, 19.356], [3.393, 2.451, 20.752], [4.452, 7.608, 20.9], [2.924, 0.655, 24.76], [1.879, 0.631, 14.882], [0.118, 7.645, 24.815], [3.236, 5.98, 20.642], [5.36, 7.651, 24.818], [9.553, 6.467, 18.919], [1.389, 7.344, 17.276], [8.179, 0.651, 24.778], [5.876, 7.715, 19.269], [4.215, 2.4, 24.39], [4.317, 0.641, 21.24], [2.963, 5.897, 22.798], [9.682, 4.281, 20.604], [1.552, 4.148, 23.282], [2.969, 9.411, 22.8], [10.034, 9.444, 19.17], [5.696, 9.403, 23.008], [8.651, 2.452, 20.673], [7.152, 4.07, 21.161], [2.921, 4.152, 24.756], [9.472, 2.396, 24.4], [0.436, 5.898, 22.999], [9.692, 7.691, 21.011], [8.175, 7.651, 24.773], [6.806, 4.151, 23.299], [0.117, 4.147, 24.817], [4.937, 9.597, 19.35], [2.968, 2.398, 22.799], [10.197, 2.241, 19.089], [2.921, 7.652, 24.75], [9.646, 0.648, 20.94], [8.507, 9.376, 20.615], [1.885, 7.698, 21.132], [9.47, 5.897, 24.399], [7.654, 6.414, 14.883], [8.174, 4.15, 24.773], [8.224, 9.408, 22.817], [0.745, 4.063, 19.201], [0.122, 0.648, 24.82], [7.092, 7.674, 21.115], [6.81, 0.652, 23.302], [7.096, 0.631, 21.011], [5.695, 2.401, 23.009], [6.805, 7.652, 23.3], [3.691, 6.268, 15.992], [2.039, 9.436, 19.221], [8.937, 8.706, 13.825], [2.241, 2.325, 19.067], [9.805, 4.287, 17.61], [1.276, 2.54, 14.246], [9.193, 0.636, 12.204], [0.741, 9.504, 15.188], [6.456, 7.424, 17.128], [0.555, 2.132, 11.012], [5.764, 4.094, 14.783], [0.014, 6.503, 14.746], [7.403, 9.034, 18.963], [5.062, 2.149, 19.413], [0.422, 4.257, 13.68], [9.272, 7.974, 16.628], [4.223, 2.645, 16.572], [9.763, 10.222, 13.639], [2.104, 4.348, 17.478], [2.667, 2.677, 17.313], [7.632, 2.69, 18.984], [2.704, 6.089, 17.521], [7.688, 9.385, 16.309], [4.073, 6.424, 18.718], [9.013, 6.982, 13.832], [1.585, 1.426, 16.697], [0.424, 7.882, 15.878], [7.604, 2.422, 13.873], [8.431, 5.945, 17.159], [9.078, 2.247, 16.93], [5.892, 9.124, 14.878], [5.622, 0.59, 20.038], [8.61, 0.364, 17.464], [5.516, 6.444, 15.243]]}, "structure_after_r2SCAN": {"cell_angstrom": [10.5, 10.5, 30.0], "elements": "O O O Si O Si O Si O O O Si Si O Si O Si O O Si O O O Si Si O O O Si Si O Si O Si O Si O Si O Si O O Si O Si O O O O Si O O O O O O O O O O Si O Si O Si O O O O O Si O Hf Hf O Hf O O O O O O Hf O Hf Hf O Hf O Hf O O O O O Hf Hf Hf O O Hf O Hf O O O O Hf Hf O O O Hf O O O Hf O O Hf O O O Hf O O O O O O Hf O Hf O O O Hf O O Hf O O Hf O O O O O O O O O O O O O O Ce O O Al O Al O Al Ce O Al O Al Ce Ce Ce O Al O Ce", "tags": "111010011010001111101001000000111001010101100100101101010011110010001110222112122122121111221112111212121121212122121122212221212111212212121221111111111111111111111111111111111", "positions_angstrom": [[2.808, 5.698, 9.908], [3.978, 0.03, 14.383], [4.502, 0.905, 9.786], [3.048, 6.274, 8.41], [5.938, 6.022, 9.865], [3.704, 4.766, 5.945], [3.866, 1.414, 7.455], [5.419, 10.167, 13.75], [1.151, 0.164, 12.838], [5.513, 8.206, 5.33], [9.42, 6.134, 12.044], [8.765, 9.824, 6.263], [5.03, 0.634, 8.272], [2.208, 0.648, 5.506], [1.597, 0.871, 11.464], [6.313, 0.985, 13.439], [5.632, 7.307, 8.926], [7.623, 9.732, 11.149], [8.38, 1.518, 9.831], [8.962, 6.721, 6.454], [4.493, 5.818, 12.038], [8.94, 5.704, 7.734], [10.147, 10.12, 5.418], [3.397, 4.9, 11.208], [7.987, 1.631, 8.249], [7.657, 6.452, 5.483], [0.04, 3.918, 8.891], [5.44, 9.821, 7.381], [5.764, 9.775, 5.774], [8.961, 4.293, 8.53], [5.174, 9.506, 12.251], [6.32, 8.862, 11.334], [0.419, 1.464, 8.466], [3.611, 1.467, 5.855], [2.461, 5.691, 5.342], [6.0, 5.968, 11.477], [8.666, 0.412, 7.453], [6.032, 3.328, 15.874], [1.766, 6.825, 7.589], [0.642, 10.431, 8.948], [6.324, 6.992, 7.528], [8.326, 4.602, 9.955], [3.675, 2.191, 10.374], [6.371, 1.542, 8.322], [6.106, 6.777, 5.922], [7.222, 2.196, 15.832], [8.414, 3.063, 7.6], [5.112, 5.533, 5.519], [1.76, 10.388, 10.148], [1.471, 6.856, 5.98], [5.961, 8.626, 9.773], [9.84, 9.896, 9.785], [4.819, 0.511, 5.178], [4.36, 3.602, 10.795], [8.879, 8.308, 6.859], [7.032, 4.865, 12.04], [3.632, 4.993, 7.565], [3.628, 3.132, 5.532], [2.161, 4.549, 12.154], [3.041, 1.543, 11.729], [8.8, 0.234, 10.749], [6.589, 7.389, 12.029], [1.202, 9.896, 5.925], [1.726, 8.403, 5.445], [8.604, 4.846, 11.529], [1.096, 9.805, 7.529], [4.09, 7.516, 8.608], [7.354, 10.024, 5.446], [9.297, 3.585, 12.233], [2.5, 2.762, 9.372], [0.885, 2.666, 9.43], [10.402, 6.494, 5.712], [4.938, 9.53, 23.934], [10.194, 9.525, 23.946], [6.084, 0.777, 24.368], [4.057, 9.499, 20.289], [2.444, 6.06, 18.868], [1.158, 2.525, 22.549], [9.304, 3.613, 14.818], [6.41, 6.029, 22.549], [6.08, 4.28, 24.363], [9.303, 0.733, 14.855], [4.934, 6.027, 23.933], [8.94, 2.525, 22.363], [1.472, 0.719, 19.014], [2.275, 0.777, 22.831], [7.779, 5.966, 18.785], [1.349, 7.908, 18.956], [6.53, 4.506, 16.919], [9.19, 6.121, 20.298], [1.161, 9.527, 22.551], [8.936, 6.029, 22.362], [2.549, 0.813, 20.695], [2.559, 4.226, 20.642], [5.098, 4.398, 20.245], [2.27, 7.776, 22.827], [6.685, 4.129, 18.971], [4.063, 2.577, 20.315], [5.115, 7.73, 20.471], [3.644, 0.782, 24.306], [2.17, 0.59, 14.796], [0.837, 7.772, 24.361], [3.905, 6.066, 20.247], [6.08, 7.778, 24.364], [10.458, 6.217, 18.598], [1.981, 7.398, 16.88], [8.898, 0.778, 24.324], [6.508, 7.749, 18.902], [4.935, 2.527, 23.936], [5.034, 0.764, 20.756], [3.683, 6.024, 22.344], [10.333, 4.341, 20.346], [2.272, 4.275, 22.828], [3.689, 9.538, 22.346], [10.753, 9.598, 18.614], [6.415, 9.53, 22.554], [9.323, 2.539, 20.24], [7.807, 4.225, 20.73], [3.641, 4.278, 24.302], [10.192, 2.523, 23.946], [1.155, 6.024, 22.546], [10.367, 7.835, 20.47], [8.895, 7.778, 24.319], [7.526, 4.278, 22.845], [0.837, 4.274, 24.363], [5.722, 9.696, 18.89], [3.688, 2.525, 22.345], [10.83, 2.429, 18.666], [3.641, 7.779, 24.296], [10.37, 0.758, 20.426], [9.238, 9.514, 20.126], [2.561, 7.823, 20.674], [10.19, 6.023, 23.945], [8.132, 6.325, 14.622], [8.894, 4.276, 24.319], [8.944, 9.535, 22.363], [1.18, 4.395, 18.773], [0.842, 0.774, 24.366], [7.775, 7.749, 20.694], [7.53, 0.778, 22.848], [7.815, 0.759, 20.491], [6.414, 2.527, 22.555], [7.525, 7.778, 22.846], [4.172, 6.329, 15.596], [2.769, 9.542, 18.752], [9.263, 8.725, 13.619], [2.894, 2.462, 18.707], [10.405, 4.327, 17.016], [1.48, 2.485, 14.328], [9.234, 0.738, 12.21], [1.065, 9.484, 15.031], [6.937, 7.486, 16.747], [0.631, 2.107, 10.957], [6.174, 4.024, 14.413], [0.396, 6.507, 14.45], [8.183, 8.86, 18.504], [5.755, 2.302, 18.954], [0.625, 4.201, 13.625], [9.754, 7.884, 16.396], [4.611, 2.667, 16.192], [9.993, 10.274, 13.53], [2.596, 4.434, 17.016], [3.088, 2.745, 16.965], [8.319, 3.006, 18.533], [3.309, 6.124, 17.168], [8.133, 9.426, 16.233], [4.818, 6.411, 18.311], [9.39, 7.027, 13.568], [2.016, 1.292, 16.682], [0.866, 7.842, 15.602], [7.775, 2.469, 13.634], [8.977, 5.898, 16.77], [9.49, 2.244, 16.655], [6.227, 9.097, 14.681], [6.322, 0.739, 19.549], [8.59, 0.542, 17.449], [5.984, 6.608, 14.907]]}, "run_times": ["melt and quench of 2 cells with the learned potential PET-MAD, 64 runs (177 atoms): 2,208 to 4,843 s each on 4 vCPUs (AMD EPYC, Intel Xeon).", "r²SCAN relaxation, 127 runs (177 atoms): 506 to 12,526 s each on 16 vCPUs (AMD EPYC, Intel Xeon).", "HSE06 single point, 4 runs (177 atoms): 598 to 713 s each on 16 vCPUs (AMD EPYC).", "r²SCAN relaxation, with no result as it passed its time limit: 21,604 s on 16 vCPUs (AMD EPYC)."]}